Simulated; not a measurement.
{"material": "amorphous La₂Si₂O₇", "defect": "H in place of O", "method": "These results are calculated by density functional theory, in the hybrid HSE06 unless a key names another functional. The film is modelled by 6 periodic cells, with no surface, which were chosen from 8 for a low energy, a wide gap and few dangling bonds. First the learned potential PET-MAD-S 1.6 quenched them from the melt at about 70 K/ps, with springs to keep hot anions from pairing. r²SCAN then aged each by keeping whichever of over 100 local disturbances lowered it, and r²SCAN+rVV10 relaxed it to zero stress. Plain r²SCAN then relaxed its atoms once more. Each site is a random O atom of a cell. The film only relaxes about the defect, and isn't melted or annealed with it, so an impurity that was there during growth may be bonded otherwise. Our plane-wave PAW DFT code relaxed each charge at fixed volume and spin, first in r²SCAN (500 eV) from distorted starts and from the neighbouring charges' structures, and then in HSE06 (450 eV) from the best of those, at Γ. Spin–orbit coupling and zero-point motion are left out. Charged cells have Kumagai and Oba's correction, and vertical levels that of Gake et al., both in our own code, with the film's dielectric constants from perturbation theory in r²SCAN, at Γ in one to three of its cells.", "known_error": "In our tests, mostly on vacancies, H and main-group guests in oxides and nitrides, a site's thermodynamic level in HSE06 moved by 0.05 eV in VASP at the same structures (root mean square), by 0.2 in a cell four times as large, and by 0.2 with 60% more starts, which moved a mean of six sites by 0.1. Most hardly moved, and a few by 1 eV or more. Those starts moved HSE06's vertical levels by 0.4 eV, and formation energies in both HSE06 and r²SCAN by 0.2, apart from two sites in Si₃N₄. Where we compared them, HSE06's gaps of such cells lay from about 1.5 eV under measured ones (SiO₂ and AlN) to about 1 over (Nb₂O₅), so whether a level near an edge is in a real film's gap isn't settled.", "check_against_measurements": "In HSE06, eleven vertical levels in amorphous oxides were 0.9 eV from measured absorption, photoemission and detrapping energies (root mean square), which misses our bar of 0.6, though an absorption also has the attraction that these leave out. The error in a change was 1.2 eV, against 2.1 for predicting none. HSE06's thermodynamic levels in two silicate glasses failed against redox potentials in melts: under 80% of pairs were in order, and changes were worse than predicting none. A melt compensates each charge and these cells don't, and the errors follow the defect's charge, by about 1 eV for each unit.", "definitions": "A level is the Fermi level at which two relaxed charges are equal in energy, whatever barrier lies between them. A vertical level keeps the atoms of its first charge, and has no attraction between electron and hole. Each method's edges are its own highest filled and lowest empty levels of the same cell with nothing added. They can be tail states, and they and the film's own traps can lie on the miscoordinated atoms that a fast quench leaves. U is the level at which a charge gains an electron less that at which it loses one. It is given only at sites where every carrier is on or beside the defect, so its mean needn't be the difference of the mean levels. A carrier counts as spread if under about half of it lies in a sphere of 15 atoms' volume. So small a cell can't hold a shallow, hydrogen-like state. A state with no unpaired electron is spin-restricted. Each method has its own state of each charge, which is the lowest that it found, except that one with a spread carrier has to be 0.7 eV lower to count, and one with a carrier trapped elsewhere 0.5 eV. Charges that weren't tried can be lower, as the film itself can trap further carriers. A bond is any contact within 0.45 Å of the covalent radii's sum that no third atom bridges at over 80°. Formation energies have the Fermi level at the method's own valence edge, and exchange atoms with H₂ molecules and O₂ molecules. They leave out what the glass itself gained, where undoing the defect shows a gain. An atom's spin or share is that in its Voronoi cell.", "charges_tried": ["+1", "0", "−1"], "site": "4 of 6", "place_angstrom": [9.49, 2.04, 7.83], "bonds_of_the_O_that_was_there_in_r2scan": "Si at 1.59, La at 2.42, La at 2.85 Å", "the_host_cells_atoms_by_number_of_bonds_in_r2scan": {"La": {"7": 9, "8": 11}, "O": {"2": 6, "3": 37, "4": 27}, "Si": {"4": 20}}, "structure_before_relaxing_made_from_the_r2scan_host": {"lattice_angstrom": [[11.594, 0.433, 0.045], [0.423, 11.785, 0.27], [0.039, 0.266, 11.547]], "positions_angstrom": {"La1": [11.69, 1.93, 10.13], "La2": [5.4, 6.69, 3.81], "La3": [5.54, 3.78, 9.03], "La4": [1.68, 7.11, 2.46], "La5": [2.42, 5.55, 10.55], "La6": [10.77, 10.12, 4.49], "La7": [8.14, 5.8, 6.64], "La8": [7.86, 1.91, 0.59], "La9": [6.94, 9.87, 1.71], "La10": [2.31, 8.51, 5.87], "La11": [8.22, 9.17, 9.61], "La12": [11.23, 7.42, 8.13], "La13": [4.3, 11.31, -0.35], "La14": [8.88, 5.69, 10.52], "La15": [5.72, 9.76, 6.34], "La16": [11.24, 1.86, 6.17], "La17": [9.52, 6.13, 2.95], "La18": [7.69, 0.69, 6.08], "La19": [2.5, 3.75, 3.77], "La20": [3.79, 1.37, 6.9], "O21": [11.83, 5.57, 4.06], "O22": [1.17, 5.06, 8.59], "O23": [5.04, 6.18, 0.65], "O24": [7.42, 1.89, 9.53], "O25": [5.51, 12.78, 9.32], "O26": [6.96, 2.61, 4.5], "O27": [6.04, 2.8, 6.89], "O28": [5.96, 5.86, 8.06], "O29": [0.39, 9.15, 11.38], "O30": [3.55, 8.46, 3.29], "O31": [6.94, 7.68, 5.48], "O32": [5.33, 1.5, 0.43], "O33": [8.02, 8.3, 3.1], "O34": [1.81, 0.94, 11.66], "O35": [9.4, 1.95, 4.73], "O36": [0.67, 3.67, 10.91], "O37": [2.05, 1.39, 5.09], "O38": [5.17, 3.83, 1.8], "O39": [0.91, 8.43, 4.11], "O40": [6.08, 4.99, 5.26], "O41": [8.93, 7.01, 8.53], "O42": [1.37, 4.0, 6.07], "O43": [10.89, 7.77, 1.8], "O44": [10.59, 5.49, 6.58], "O45": [0.71, 11.15, 8.43], "O46": [10.34, 11.55, 6.72], "O47": [8.82, 4.54, 4.57], "O48": [3.11, 2.29, 1.72], "O49": [8.54, 3.02, 2.39], "O50": [0.53, 2.5, 1.81], "O51": [6.31, 8.57, 8.31], "O52": [4.29, 7.69, 7.0], "O53": [1.46, 4.9, 1.29], "O54": [5.73, 9.53, 3.85], "O55": [4.49, 10.74, 1.95], "O56": [4.0, 3.8, 10.99], "O57": [3.32, 5.77, 3.69], "O58": [3.26, 3.56, 8.01], "O59": [9.45, 9.68, 0.51], "O60": [6.91, 4.52, 11.41], "O61": [11.02, 10.83, 2.35], "O62": [8.01, 4.22, 8.55], "O63": [0.96, 11.17, 5.2], "O64": [8.16, 10.04, 5.28], "O65": [7.0, 11.34, 10.95], "O66": [2.44, 0.51, 9.03], "O67": [9.53, 3.19, 10.31], "O68": [7.12, 7.39, 10.9], "O69": [3.52, 10.73, 4.56], "O70": [10.12, 7.74, 10.82], "O71": [5.87, 11.94, 6.24], "O72": [5.31, 8.88, 0.04], "O73": [7.66, 11.35, 8.43], "O74": [1.63, 0.33, 2.7], "O75": [1.45, 7.59, 9.46], "O76": [4.32, 2.97, 4.97], "O77": [2.56, 7.76, 11.76], "O78": [3.18, 10.48, 7.41], "O79": [0.26, 9.03, 6.87], "O80": [9.88, 0.77, 11.46], "O81": [1.09, 6.57, 6.18], "O82": [2.54, 9.91, 10.04], "O83": [10.27, 9.83, 8.85], "O84": [8.49, 11.58, 1.96], "O85": [7.05, 5.7, 2.22], "O86": [4.61, 7.21, 9.77], "O87": [10.37, 4.9, 1.03], "O88": [0.79, 2.45, 7.99], "O89": [9.53, 7.72, 5.08], "Si90": [0.27, 3.86, 0.87], "Si91": [10.62, 8.49, 0.39], "Si92": [7.01, 12.23, 9.6], "Si93": [9.93, 11.14, 1.26], "Si94": [1.67, 3.8, 7.73], "Si95": [8.14, 8.49, 4.73], "Si96": [11.13, 10.62, 7.77], "Si97": [1.75, 8.6, 10.66], "Si98": [2.35, 10.9, 8.71], "Si99": [4.25, 9.9, 3.3], "Si100": [8.48, 3.08, 3.99], "Si101": [5.8, 3.42, 5.39], "Si102": [5.27, 7.3, 8.23], "Si103": [6.13, 5.0, 1.11], "Si104": [5.52, 7.63, 11.11], "Si105": [1.83, 0.02, 4.26], "Si106": [8.7, 2.83, 8.96], "Si107": [11.91, 5.7, 5.68], "Si108": [1.73, 1.4, 1.53], "Si109": [4.41, 2.76, 0.8], "H110": [9.49, 2.04, 7.83]}}, "gap_in_hse06_ev": 5.71, "gap_in_r2scan_ev": 4.49, "levels": [{"charges": "+1/0", "above_valence_edge_in_hse06_ev": 4.72, "below_conduction_edge_in_hse06_ev": 1.0, "above_valence_edge_in_r2scan_ev": 3.78}, {"charges": "0/−1", "above_valence_edge_in_hse06_ev": 3.6, "below_conduction_edge_in_hse06_ev": 2.11, "above_valence_edge_in_r2scan_ev": 2.83}, {"charges": "+1/−1", "above_valence_edge_in_hse06_ev": 4.16, "below_conduction_edge_in_hse06_ev": 1.55, "above_valence_edge_in_r2scan_ev": 3.31}], "vertical_levels": [{"from_charge": "0", "to_charge": "+1", "above_valence_edge_in_hse06_ev": 2.26, "below_conduction_edge_in_hse06_ev": 3.45}, {"from_charge": "0", "to_charge": "−1", "above_valence_edge_in_hse06_ev": 5.42, "below_conduction_edge_in_hse06_ev": 0.29}, {"from_charge": "−1", "to_charge": "0", "above_valence_edge_in_hse06_ev": 1.79, "below_conduction_edge_in_hse06_ev": 3.92}], "u_by_charge_in_hse06_ev": {"0": -1.11}, "states_in_hse06": [{"charge": "+1", "unpaired_electrons": 0, "lowest_of_the_charges_tried_at_fermi_levels": "below 4.16 eV", "formation_energy_in_hse06_ev": 1.44, "formation_energy_in_r2scan_ev": 2.4, "correction_included_in_hse06_ev": 0.08, "bonds_of_the_added_H": "Si at 1.51, La at 2.58, La at 2.64 Å", "unpaired_electrons_tried_in_either_method": [0], "starts": {"HSE06": 2, "r²SCAN": 12}, "largest_force_ev_per_angstrom": 0.042, "relaxed_positions_of_atoms_that_moved_over_0.15_angstrom": {"La3": [5.39, 3.72, 9.03], "O41": [9.02, 6.71, 8.58], "O51": [6.47, 8.47, 8.26], "O62": [9.29, 2.12, 7.65], "O67": [9.47, 3.3, 10.13], "H110": [7.88, 4.07, 8.46]}}, {"charge": "0", "unpaired_electrons": 1, "carriers": "on or beside the defect", "formation_energy_in_hse06_ev": 6.16, "formation_energy_in_r2scan_ev": 6.18, "bonds_of_the_added_H": "Si at 1.60, La at 2.48, La at 2.64 Å", "atoms_with_most_spin": [{"atom": "Si106", "spin": 0.34, "from_the_added_atom_angstrom": 1.6, "bonds": "H at 1.60, O at 1.64, O at 1.67, O at 1.71 Å"}, {"atom": "H110", "spin": 0.22}, {"atom": "La1", "spin": 0.1, "from_the_added_atom_angstrom": 4.0, "bonds": "O at 2.38, O at 2.41, O at 2.42, O at 2.48, O at 2.51, O at 2.85, O at 2.92 Å"}, {"atom": "O67", "spin": 0.1, "from_the_added_atom_angstrom": 3.2, "bonds": "Si at 1.67, La at 2.48, La at 2.54, La at 2.57 Å"}], "unpaired_electrons_tried_in_either_method": [1], "starts": {"HSE06": 1, "r²SCAN": 20}, "largest_force_ev_per_angstrom": 0.035, "relaxed_positions_of_atoms_that_moved_over_0.15_angstrom": {"La18": [7.59, 0.62, 5.94], "O46": [10.29, 11.7, 6.92], "O54": [5.72, 9.72, 3.89], "O63": [0.82, 11.27, 5.16], "Si106": [8.83, 2.75, 8.87], "H110": [8.84, 2.23, 7.36]}}, {"charge": "−1", "unpaired_electrons": 0, "carriers": "on or beside the defect", "lowest_of_the_charges_tried_at_fermi_levels": "above 4.16 eV", "formation_energy_in_hse06_ev": 9.76, "formation_energy_in_r2scan_ev": 9.01, "correction_included_in_hse06_ev": 0.16, "bonds_of_the_added_H": "La at 2.25, La at 2.35 Å", "unpaired_electrons_tried_in_either_method": [0, 2], "starts": {"HSE06": 1, "r²SCAN": 22}, "largest_force_ev_per_angstrom": 0.021, "relaxed_positions_of_atoms_that_moved_over_0.15_angstrom": {"La4": [1.45, 7.25, 2.42], "La6": [10.9, 10.58, 4.5], "La8": [7.96, 1.87, 0.42], "La9": [6.84, 10.08, 1.82], "La15": [5.42, 9.66, 6.48], "La16": [10.67, 2.29, 6.23], "La17": [9.49, 5.63, 2.97], "La18": [7.48, 0.37, 5.87], "La19": [2.51, 3.94, 3.71], "La20": [3.68, 1.53, 6.86], "O22": [1.2, 5.21, 8.56], "O23": [5.18, 6.22, 0.79], "O24": [7.56, 1.83, 9.4], "O26": [6.94, 2.46, 4.48], "O27": [5.87, 2.85, 6.84], "O29": [0.41, 8.93, 11.65], "O30": [4.24, 8.82, 4.25], "O31": [6.81, 7.85, 5.58], "O33": [7.45, 8.3, 3.12], "O35": [9.21, 1.26, 4.36], "O36": [0.74, 3.75, 10.79], "O37": [2.09, 1.81, 4.92], "O39": [1.13, 8.78, 4.01], "O40": [6.36, 4.97, 5.18], "O42": [1.56, 4.29, 6.08], "O43": [10.65, 7.59, 1.87], "O44": [10.6, 5.26, 6.58], "O45": [0.69, 11.11, 8.63], "O46": [10.24, 11.8, 6.99], "O47": [9.24, 3.86, 4.68], "O50": [0.49, 2.56, 1.67], "O52": [4.19, 7.53, 7.18], "O54": [5.98, 10.69, 4.01], "O55": [4.34, 10.56, 2.05], "O57": [3.21, 6.11, 3.65], "O62": [8.15, 4.17, 8.51], "O63": [0.82, 11.72, 5.32], "O64": [8.6, 9.84, 5.11], "O69": [3.39, 11.13, 4.67], "O71": [5.63, 11.87, 6.55], "O74": [1.47, 0.46, 2.68], "O76": [4.37, 3.21, 4.82], "O78": [3.04, 10.18, 7.53], "O79": [0.19, 9.23, 6.8], "O80": [9.97, 0.68, 11.35], "O81": [0.72, 6.75, 6.08], "O82": [2.49, 9.96, 10.24], "O85": [7.14, 5.54, 2.3], "O86": [4.66, 7.1, 9.89], "O87": [10.35, 4.86, 0.88], "O88": [0.84, 2.56, 7.88], "O89": [9.15, 7.18, 4.79], "Si91": [10.53, 8.35, 0.46], "Si95": [8.06, 8.38, 4.64], "Si99": [4.44, 10.35, 3.64], "Si100": [8.49, 2.64, 3.9], "Si105": [1.71, 0.4, 4.28], "Si106": [8.95, 2.73, 8.81], "H110": [8.51, 2.24, 6.84]}}]}